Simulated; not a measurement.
{"formula": "La2MgAlO6", "space_group": "R-3", "property": "magnetic ground state among collinear orders", "method": {"name": "r²SCAN", "program": "dft", "known_error": "On oxides and halides that come out as metals without a U in our tests, it told rightly whether a magnet has a net moment or is an antiferromagnet in 25 of 44, and gave moments to 32 of 38 that have no magnetic order. Its competing phases and elements may have used any of our builds. Put on one zero, their energies agreed within 0.13 meV per atom in nine of ten, but about one magnetic run in fifty ended in another state."}, "notes": ["The moments are spins alone, and a site's is that within a sphere whose radius is about 0.4 of its atom's shortest bond.", "r²SCAN can give a metal moments that are too large, or that the real one lacks, and can choose the wrong order."], "caution": "Some of these results are doubtful; see the notes after them.", "structure": {"cell": {"a": 5.522, "c": 13.168}, "sites": [["La", "6c", 0, 0, 0.2506], ["Mg", "3a", 0, 0, 0], ["Al", "3b", 0, 0, 0.5], ["O", "18f", 0.0137, 0.4467, 0.2476]], "relaxed_in": "r²SCAN", "starting_structure": "a calculated one from the Alexandria database"}, "values": {"magnetic_order": "ferromagnetic", "kind_of_order_is_decided_in_this_method": true, "net_moment_μB_per_formula_unit": 1.0, "magnetisation_T": 0.1, "site_moments_μB": {"O": 0.16}, "spin_polarisation_at_fermi_level_percent": -98, "whole_band_gap_of_the_insulating_spin_eV": 5.09, "list_of_orders": [{"order": "parallel spins", "energy_meV_per_magnetic_atom": 0}, {"order": "no moments", "energy_meV_per_magnetic_atom": 7.3}]}, "ground_state": {"method": "r²SCAN", "program": "dft", "energy_above_hull_meV_per_atom": 89}, "notes_on_the_results": {"notes": ["By their coarse meshes of k-points, the list's energies can be several meV off.", "The polarisation is averaged over about 0.1 eV, and is negative since it favours the minority spin.", "This is the lowest state found from seven collinear starts. The list's distances and energies, per O, are from rougher runs with fewer k-points, on the structure relaxed from parallel spins. With the two compared states relaxed and with the full k-points, the best other state lies 7.8 meV per O higher.", "It is a half-metal, with its gap in the majority spin. The crystal's carriers and moments are those of holes in its anions' p bands. A functional without exact exchange spreads such holes too far, and so can a hybrid on the same symmetric structure. A real crystal would probably trap them, on single anions or in bonds between two, and not be a magnetic metal."]}}